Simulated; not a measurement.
{"formula": "Zn(NH3)2(NH2)Br", "space_group": "P2_1/c", "property": "band gap", "method": {"name": "HSE06, without phonons or spin–orbit coupling, but for the values that name the coupling", "program": "dft"}, "structure": {"cell": {"a": 7.367, "b": 5.92, "c": 14.225, "beta": 119.25}, "sites": [["Zn", "4e", 0.1173, 0.1377, 0.2794], ["N", "4e", 0.1491, 0.6981, 0.7864], ["N", "4e", 0.2824, 0.2417, 0.4372], ["N", "4e", 0.2781, 0.246, 0.2034], ["H", "4e", 0.232, 0.7417, 0.7492], ["H", "4e", 0.2315, 0.1148, 0.9568], ["H", "4e", 0.2358, 0.7434, 0.8652], ["H", "4e", 0.2272, 0.109, 0.6592], ["H", "4e", 0.2769, 0.1151, 0.4847], ["H", "4e", 0.2692, 0.1212, 0.1516], ["H", "4e", 0.4346, 0.2349, 0.9574], ["H", "4e", 0.4313, 0.2327, 0.7591], ["Br", "4e", 0.234, 0.7534, 0.058]], "relaxed_in": "r²SCAN+rVV10", "starting_structure": "a calculated one from the Open Quantum Materials Database"}, "values": {"band_gap_eV": 5.16, "gap_type": "direct", "valence_top_at": "Γ", "conduction_bottom_at": "Γ", "least_direct_gap_eV": 5.16, "band_gap_with_spin_orbit_eV": 5.13}, "ground_state": {"method": "r²SCAN+rVV10", "program": "dft", "energy_above_hull_meV_per_atom": 0, "band_gap_eV": 4.12, "magnetic_order": "none"}, "notes_on_the_results": {"notes": ["The gap with spin–orbit coupling is HSE06's, less the 0.03 eV that the coupling takes from the gap in r²SCAN on this structure."], "on_the_method": {"known_error": "In our tests on ten ionic halides to which it gave 4 to 6 eV, HSE06 was 1.1 to 2.6 eV narrower than the measured band gap."}}, "run_times": {"this_property": ["HSE06 single point with band energies (52 atoms, 12 k-points, bands at 7 k-points): 24 s on 16 vCPUs (AMD EPYC).", "r²SCAN single point, 2 runs (52 atoms): 6 s (18 k-points) and 8 s (80 k-points) on 16 vCPUs.", "r²SCAN single point with band energies, 3 runs (52 atoms, 18 k-points): from 7 s (bands at 20 k-points) to 21 s (bands at 49 k-points) on 16 vCPUs, summing to 48 s.", "r²SCAN+SOC single point with band energies (52 atoms, 18 k-points, with a search for the band edges over many further k-points): 14 s on 16 vCPUs (AMD EPYC).", "Together these used 27 vCPU-minutes.", "Of these, the runs added for a study of the band edges with spin–orbit coupling (methods run: r²SCAN, r²SCAN+SOC) used 20 vCPU-minutes.", "A calculation may also rest on runs that weren't added for it."]}}